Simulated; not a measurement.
{"formula": "KSiH3", "space_group": "Pnma", "property": "elastic stiffness", "method": {"name": "r²SCAN, from the stresses under strains of about 1% with the atoms relaxed, at 0 K", "program": "dft", "known_error": "In our tests of r²SCAN on semiconductors and insulators without moments, the bulk modulus was typically 6% from the measured one (167 crystals), and the shear modulus 4%, mostly too high (57)."}, "notes": ["The constants are the independent ones, in Voigt's notation, with x along a and y in the plane of a and b.", "The first three moduli are a polycrystal's, as Hill's means of Reuss's and Voigt's bounds, and they give the sound speeds and the Debye temperature. The hydrostatic bulk modulus is a single crystal's, in the limit of zero pressure. The minimum conductivity is Cahill's estimate of what vibrations alone would carry in the same solid fully disordered, at high temperature, and isn't the crystal's.", "An elastically stable crystal can still have unstable vibrations.", "The remaining notes are on the crystal's structure and ground state.", "The gap in r²SCAN is typically 20 to 30% too narrow, by our tests."], "values": {"bulk_modulus_GPa": 13.5, "shear_modulus_GPa": 9.6, "young_modulus_GPa": 23.3, "poisson_ratio": 0.21, "elastically_stable": true, "elastic_constants_GPa": {"C11": 27.7, "C12": 9.3, "C13": 6.1, "C22": 21.7, "C23": 6.5, "C33": 29.0, "C44": 8.8, "C55": 8.1, "C66": 13.4}, "density_g_per_cm3": 1.46, "hydrostatic_bulk_modulus_GPa": 13.4, "bulk_modulus_bounds_GPa": [13.4, 13.6], "shear_modulus_bounds_GPa": [9.3, 9.8], "universal_anisotropy_index": 0.27, "bulk_over_shear_modulus": 1.41, "young_moduli_along_x_y_z_GPa": [23.3, 17.9, 26.6], "linear_compressibilities_along_x_y_z_per_TPa": [20.8, 30.2, 23.3], "longitudinal_sound_speed_km_per_s": 4.25, "transverse_sound_speed_km_per_s": 2.56, "mean_sound_speed_km_per_s": 2.83, "debye_temperature_K": 335, "minimum_lattice_thermal_conductivity_W_per_m_K": 0.82}, "structure": {"cell": {"a": 8.761, "b": 5.343, "c": 6.832}, "sites": [["K", "4c", 0.188, 0.25, 0.1529], ["Si", "4c", 0.0463, 0.25, 0.6533], ["H", "4c", 0.3745, 0.25, 0.8051], ["H", "8d", 0.0794, 0.0408, 0.8033]], "relaxed_in": "r²SCAN", "starting_structure": "a measured one from the Crystallography Open Database"}, "ground_state": {"method": "r²SCAN", "program": "dft", "energy_above_hull_meV_per_atom": 40, "magnetic_order": "none"}, "run_times": {"this_property": ["r²SCAN relaxation in a fixed cell for the elastic constants (20 atoms, 72 k-points, 5 steps): 3 s on one H100 GPU.", "r²SCAN relaxation in a fixed cell for the elastic constants, 5 runs (20 atoms, 72 k-points, 4 steps): 6 to 9 s each on 16 vCPUs (AMD EPYC), summing to 39 s.", "r²SCAN relaxation in a fixed cell for the elastic constants (20 atoms, 72 k-points, 1 step): 11 s on 4 vCPUs (Intel Xeon 6975P-C).", "Together these used 11 vCPU-minutes and 3 s of an H100."]}}